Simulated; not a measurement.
{"layers_of": "PtCp", "formula": "PtC5H5", "series": "Only the coverage changes.", "abbreviations": {"Cp": "cyclopentadienyl, C5H5"}, "face": "PtSi(011)", "about": "Part of a network of reactions for the thermal atomic layer deposition of PtSi on itself. The slab was cut from the crystal at rev-vdW-DF2's lattice (a = 5.657, b = 3.626, c = 5.967 Å), and is 8.2 Å thick, with its lowest 50% of atoms held and Si outermost. In rev-vdW-DF2 it had the lowest surface energy of 37 endings of 9 low-index faces that aren't polar, each in its smallest cell, at chemical potentials midway between those of the film's equilibria with its two neighbouring solids. In rev-vdW-DF2's tests of this slab with Cl, CO and an adatom, a finer k-mesh than the energies' moved an energy of adsorption by up to 0.02 eV (1.4%), and more held layers by 0.11 eV (9.7%), where the percentages are of those energies' mean size.", "method": "Plane-wave PAW DFT in our DFT code. rev-vdW-DF2 made the structures and vibrations, from starts that learned potentials proposed, and r²SCAN+rVV10, optB88-vdW and RPBE are single points on those structures. optB88-vdW is close kin to rev-vdW-DF2, so their agreement shows little. RPBE has no dispersion, so it binds large fragments too weakly, to the slab and to each other. A star marks what is adsorbed. Energies are electronic, with no zero-point energy unless they say so. PET-MAD ran with D3 dispersion. The slab is Pt48Si48, with its lowest 48 atoms held, in a cell of 1.58 nm² by 27.5 Å, with a dipole correction. Its k-mesh is 2×2 shifted for structures and 2×2 shifted for energies, which are extrapolated from a Gaussian smearing of 0.2 eV. Each energy had a search for lower electronic states. rev-vdW-DF2's also tested for a magnet, and the other methods have spin only where it found one. Each layer is the lowest that was found with every copy whole and touching the slab, and with no atom of the slab over about 1.8 Å from its site. It has to repeat with the cell, so an order that doesn't fit is missed. Copies may not come within bonding distance, of about 1.25 single bonds, except by metal, Si or B atoms, or as bare P. Nothing here tests a layer against breaking up, or against a compound of the film. The cell holds only a few copies, and some counts can't pack evenly in it. So where the binding jumps, and by how much, depends on the cell as well as on the ligand. ", "known_errors": ["Against 9 binding energies of H, O and small molecules on Ru, Rh and Ir, derived from measurements, the mean absolute error was 0.33 eV (29% of the mean size) in rev-vdW-DF2, 0.49 (43%) in r²SCAN+rVV10, 0.33 (29%) in optB88-vdW and 0.29 (25%) in RPBE. In rev-vdW-DF2, all of them were too strong. RPBE's error is mostly that of NH₃ and two alkanes, which it binds too weakly or not at all. In rev-vdW-DF2, 7 differences between them of over 0.2 eV (0.61 on average) were 25% off, and 100% had the right sign. So rev-vdW-DF2 missed our pass mark (0.2 eV and 25%, with differences under 50% off and 85% right in sign). Trends between faces are barely tested. No measured case had a halogen, a precursor or a large ligand, or was on Mo or a compound.", "Against the 7 densest layers seen in vacuum on Ru and Rh, the mean absolute error was 0.10 of a layer (17% of the mean size) in rev-vdW-DF2, 0.14 (23%) in r²SCAN+rVV10, 0.10 (17%) in optB88-vdW and 0.08 (14%) in RPBE. Ours end where one more molecule binds by under 30 kT, partly at assumed temperatures, and Cl's and Br's were 56% and 31% too dense in rev-vdW-DF2, though slow sticking may limit the measured ones. Against 2 measured falls of binding with coverage on Ru, the mean absolute error was 0.18 eV (41% of the mean size) in rev-vdW-DF2, 0.15 (34%) in r²SCAN+rVV10, 0.18 (40%) in optB88-vdW and 0.07 (16%) in RPBE. So rev-vdW-DF2 met our pass mark (20% in the layers, and 0.2 eV and 50% in the falls). No measured case was of a large ligand, or on Mo or a compound.", "For 42 random fragments and faces, a search twice as long from another seed differed by 0.010 eV a copy on average over 216 counts (4% of their mean change with coverage), and 0.24 at worst, where no atom of the slab had moved by over 0.8 Å. Where one had, it was 0.037 eV a copy on average over 69 counts (11% of their mean change with coverage), and 0.23 at worst.", "In 54 random cases with no spin in the narrower cells, VASP's r²SCAN+rVV10 gave the changes in a copy's mean energy with coverage within 0.011 eV of this program's on average (2.4% of their mean size), and 0.05 eV at worst."], "search": "At each count the learned potential PET-MAD began 64 to 96 relaxations, of ordered and random arrangements and of changes to the lowest. Another learned potential also ranked the lowest, with short anneals. DFT relaxed up to 5 of each count, and a lower one may exist.", "reaction": "Pt(solid) + 5 CH4(g) → Pt(Cp)* + 7.5 H2(g)", "how_to_read": "A further copy's energy is the mean for those added since the row before. Structures have z from the clean slab's highest atom, and leave out H. Distances between copies leave out H.", "clean_face_in_rev-vdW-DF2": {"sides_Å": [[13.3, 0.0], [-5.96, 11.88]], "repeats_of_its_smallest_cell": 4, "work_function_eV": 5.07, "highest_atoms_Å": "Si 3.23 7.17 -1.88; Si -1.58 10.14 -1.88; Si 8.04 4.20 -1.88; Si -0.44 1.22 -1.88; Si 4.39 10.55 -1.88; Si 5.53 1.64 -1.88; Si 9.20 7.59 -1.88; Si 0.72 4.61 -1.88; Pt 5.21 8.37 -1.12; Pt 0.40 11.34 -1.12; Pt 10.02 5.40 -1.12; Pt 1.54 2.43 -1.12; Pt 10.53 0.98 -1.12; Pt 5.72 3.95 -1.12; Pt -3.91 9.89 -1.12; Pt 0.90 6.92 -1.12; Pt 7.83 1.90 -0.97; Pt 3.02 4.87 -0.96; Pt 6.69 10.82 -0.96; Pt -1.80 7.84 -0.97; Pt 2.43 9.34 -0.97; Pt 3.58 0.42 -0.97; Pt 7.24 6.37 -0.97; Pt -1.24 3.40 -0.97; Si 0.15 9.08 0.00; Si 1.30 0.17 0.00; Si 4.96 6.11 0.00; Si 9.77 3.14 0.00; Si 2.66 11.63 0.00; Si 3.81 2.72 0.00; Si 7.48 8.66 0.00; Si -1.00 5.69 -0.01"}, "layers": [{"copies": 1, "per_nm²": 0.6, "each_further_copy_eV": {"r²SCAN+rVV10": 5.54, "optB88-vdW": 5.12, "RPBE": 5.93, "signs": "agree"}, "in_rev-vdW-DF2": {"copies_by_their_bonds": {"Pt to 2 Pt and 2 Si": 1}, "bonds_to_the_slab_Å": {"Pt–Pt": "2.81 to 2.99", "Pt–Si": "2.34 to 2.38"}, "mean_bader_charge_e": -0.44, "work_function_eV": 4.28, "largest_move_of_a_slab_atom_Å": 0.18, "structure_Å": "Pt 8.32 10.27 1.37; C 7.67 9.60 3.45; C 8.96 9.00 3.20; C 9.93 10.05 3.13; C 9.26 11.29 3.30; C 7.86 11.02 3.50"}}, {"copies": 2, "per_nm²": 1.3, "each_further_copy_eV": {"rev-vdW-DF2": 5.26, "r²SCAN+rVV10": 5.76, "optB88-vdW": 5.25, "RPBE": 6.14, "range": "0.89 eV, 16% of their mean size (0.51 eV without RPBE)", "signs": "agree"}, "mean_of_all_copies_eV": {"rev-vdW-DF2": 5.18, "r²SCAN+rVV10": 5.65, "optB88-vdW": 5.19, "RPBE": 6.03}, "in_rev-vdW-DF2": {"copies_by_their_bonds": {"Pt to 2 Pt and 2 Si": 2}, "bonds_to_the_slab_Å": {"Pt–Pt": "2.79 to 3.07", "Pt–Si": "2.34 to 2.39"}, "to_the_nearest_other_copy_Å": "4.76", "mean_bader_charge_e": -0.53, "work_function_eV": 3.95, "largest_move_of_a_slab_atom_Å": 0.19, "structure_Å": "Pt 4.76 4.32 1.38; C 4.46 5.07 3.53; C 4.22 3.66 3.48; C 5.48 3.02 3.19; C 6.49 4.03 3.11; C 5.86 5.29 3.31; Pt -4.89 10.27 1.38; C -5.21 11.06 3.52; C -5.45 9.65 3.49; C -4.19 9.00 3.21; C -3.18 10.00 3.13; C -3.80 11.27 3.30"}}, {"copies": 3, "per_nm²": 1.9, "each_further_copy_eV": {"rev-vdW-DF2": 4.7, "r²SCAN+rVV10": 5.39, "optB88-vdW": 4.47, "RPBE": 6.53, "range": "2.06 eV, 39% of their mean size (0.92 eV without RPBE)", "signs": "agree"}, "mean_of_all_copies_eV": {"rev-vdW-DF2": 5.02, "r²SCAN+rVV10": 5.56, "optB88-vdW": 4.95, "RPBE": 6.2}, "in_rev-vdW-DF2": {"copies_by_their_bonds": {"C to 1 Si; Pt to 2 Pt and 1 Si": 2, "Pt to 1 Pt and 1 Si": 1}, "bonds_to_the_slab_Å": {"C–Si": "1.94", "Pt–Pt": "2.80 to 2.97", "Pt–Si": "2.25 to 2.38"}, "to_the_nearest_other_copy_Å": "2.70 to 2.78", "contacts_of_bonding_length_between_copies": {"Pt–Pt": 3}, "mean_bader_charge_e": -0.77, "work_function_eV": 4.23, "largest_move_of_a_slab_atom_Å": 0.19, "structure_Å": "Pt 1.47 7.97 1.45; C -1.58 6.51 2.61; C -0.87 7.37 3.39; C 0.56 7.11 3.24; C 0.72 6.08 2.26; C -0.66 5.62 1.84; Pt 4.15 8.08 1.25; C 5.98 8.77 2.32; C 5.42 7.64 3.00; C 6.39 6.55 2.88; C 7.50 6.97 2.21; C 7.34 8.41 1.81; Pt 2.78 10.42 1.87; C 1.44 10.47 4.42; C 2.83 10.17 4.49; C 3.55 11.20 3.81; C 2.57 12.12 3.27; C 1.27 11.65 3.68"}}, {"copies": 4, "per_nm²": 2.5, "each_further_copy_eV": {"rev-vdW-DF2": 5.28, "r²SCAN+rVV10": 5.7, "optB88-vdW": 5.24, "RPBE": 6.44, "range": "1.20 eV, 21% of their mean size (0.46 eV without RPBE)", "signs": "agree"}, "mean_of_all_copies_eV": {"r²SCAN+rVV10": 5.6, "optB88-vdW": 5.02, "RPBE": 6.26}, "in_rev-vdW-DF2": {"copies_by_their_bonds": {"C to 1 Si; Pt to 2 Pt and 1 Si": 2, "Pt to 1 Pt and 1 Si": 1, "Pt to 2 Pt and 2 Si": 1}, "bonds_to_the_slab_Å": {"C–Si": "1.93 to 1.94", "Pt–Pt": "2.78 to 2.99", "Pt–Si": "2.24 to 2.43"}, "to_the_nearest_other_copy_Å": "2.74 to 3.48", "contacts_of_bonding_length_between_copies": {"Pt–Pt": 3}, "mean_bader_charge_e": -0.75, "work_function_eV": 4.03, "largest_move_of_a_slab_atom_Å": 0.21, "structure_Å": "Pt 0.60 2.27 1.27; C 3.61 3.71 2.45; C 2.45 3.82 3.14; C 1.73 2.54 3.11; C 2.48 1.65 2.28; C 3.73 2.37 1.80; Pt 11.13 2.13 1.45; C 9.40 1.12 2.44; C 10.59 0.99 3.21; C 11.10 -0.37 2.99; C 10.24 -1.07 2.21; C 9.07 -0.22 1.83; Pt -0.83 4.51 1.94; C -1.86 6.09 3.28; C -0.46 5.88 3.60; C -0.42 4.84 4.60; C -1.74 4.43 4.85; C -2.63 5.19 4.06; Pt 6.29 7.34 1.43; C 7.14 8.30 3.43; C 7.77 7.04 3.14; C 6.77 6.01 3.26; C 5.54 6.66 3.59; C 5.77 8.06 3.73"}}, {"copies": 5, "per_nm²": 3.2, "each_further_copy_eV": {"rev-vdW-DF2": 5.3, "r²SCAN+rVV10": 5.87, "optB88-vdW": 5.21, "RPBE": 6.53, "range": "1.32 eV, 23% of their mean size (0.66 eV without RPBE)", "signs": "agree"}, "mean_of_all_copies_eV": {"rev-vdW-DF2": 5.13, "r²SCAN+rVV10": 5.65, "optB88-vdW": 5.06, "RPBE": 6.31}, "in_rev-vdW-DF2": {"copies_by_their_bonds": {"Pt to 2 Pt and 2 Si": 2, "C to 1 Si; Pt to 1 Si": 1, "C to 1 Si; Pt to 1 Pt and 1 Si": 1, "Pt to 3 Pt and 2 Si": 1}, "bonds_to_the_slab_Å": {"C–Si": "1.92 to 1.93", "Pt–Pt": "2.75 to 3.03", "Pt–Si": "2.27 to 2.52"}, "to_the_nearest_other_copy_Å": "2.25 to 3.61", "contacts_of_bonding_length_between_copies": {"C–Pt": 3, "Pt–Pt": 2}, "mean_bader_charge_e": -0.73, "work_function_eV": 3.99, "largest_move_of_a_slab_atom_Å": 0.58, "structure_Å": "Pt -2.63 4.55 1.37; C -3.04 3.79 3.44; C -3.81 4.84 4.09; C -2.99 5.91 4.35; C -1.65 5.66 3.83; C -1.69 4.28 3.32; Pt 3.52 2.06 2.53; C 1.24 -0.54 2.75; C 1.81 0.01 3.86; C 1.85 1.47 3.74; C 1.36 1.80 2.43; C 0.83 0.53 1.79; Pt 6.03 7.52 1.38; C 6.95 7.83 3.48; C 6.24 6.59 3.44; C 4.84 6.90 3.27; C 4.71 8.32 3.24; C 6.00 8.90 3.37; Pt -1.58 6.97 1.99; C 0.38 8.66 3.73; C -1.06 8.52 3.56; C -1.44 9.16 2.36; C -0.20 9.78 1.77; C 0.89 9.40 2.71; Pt 5.52 1.92 0.65; C 6.92 1.16 2.95; C 6.06 0.78 3.97; C 5.14 1.86 4.23; C 5.45 2.92 3.33; C 6.57 2.49 2.48"}}, {"copies": 6, "per_nm²": 3.8, "mean_of_all_copies_eV": {"rev-vdW-DF2": 5.3, "r²SCAN+rVV10": 5.89, "optB88-vdW": 5.17, "RPBE": 6.77}, "in_rev-vdW-DF2": {"copies_by_their_bonds": {"C to 1 Si; Pt to 2 Pt and 2 Si": 2, "C to 1 Si; Pt to 2 Pt and 1 Si": 2, "Pt to 2 Pt and 2 Si": 1, "Pt to 2 Pt and 1 Si": 1}, "bonds_to_the_slab_Å": {"C–Si": "1.91 to 1.92", "Pt–Pt": "2.72 to 2.95", "Pt–Si": "2.31 to 2.83"}, "to_the_nearest_other_copy_Å": "2.77 to 3.26", "contacts_of_bonding_length_between_copies": {"Pt–Pt": 2}, "mean_bader_charge_e": -0.89, "work_function_eV": 4.51, "largest_move_of_a_slab_atom_Å": 1.37, "structure_Å": "Pt 5.20 9.54 1.22; C 5.53 7.62 2.33; C 4.65 8.44 3.11; C 3.34 7.78 3.10; C 3.38 6.67 2.33; C 4.75 6.45 1.79; Pt 1.74 3.49 1.27; C 2.05 1.55 2.34; C 1.25 2.38 3.19; C -0.08 1.78 3.24; C -0.15 0.69 2.43; C 1.19 0.43 1.82; Pt 1.44 12.06 1.21; C 1.25 10.17 2.36; C 0.68 11.20 3.14; C -0.77 11.05 3.09; C -1.10 9.99 2.32; C 0.14 9.30 1.83; Pt 11.32 5.89 1.14; C 11.14 3.93 2.22; C 10.89 4.96 3.16; C 9.44 5.03 3.34; C 8.83 4.12 2.54; C 9.85 3.29 1.83; Pt 9.42 8.16 0.99; C 8.92 8.19 3.07; C 8.21 9.43 3.48; C 8.94 10.07 4.44; C 10.12 9.28 4.73; C 10.12 8.16 3.93; Pt 5.86 2.48 1.22; C 5.39 2.50 3.29; C 4.60 3.70 3.63; C 5.28 4.44 4.56; C 6.51 3.75 4.89; C 6.59 2.60 4.16"}}, {"copies": 7, "per_nm²": 4.4, "mean_of_all_copies_eV": {"rev-vdW-DF2": 5.47, "r²SCAN+rVV10": 6.03, "optB88-vdW": 5.33, "RPBE": 6.85}, "in_rev-vdW-DF2": {"copies_by_their_bonds": {"Pt to 2 Pt and 2 Si": 2, "Pt to 1 Pt and 1 Si": 2, "Pt to 1 Pt and 2 Si": 2, "C to 1 Si; Pt to 1 Si": 1}, "bonds_to_the_slab_Å": {"C–Si": "1.92", "Pt–Pt": "2.71 to 3.01", "Pt–Si": "2.22 to 2.61"}, "to_the_nearest_other_copy_Å": "2.24 to 3.15", "contacts_of_bonding_length_between_copies": {"Pt–Pt": 3, "C–Pt": 1}, "mean_bader_charge_e": -0.66, "work_function_eV": 4.2, "largest_move_of_a_slab_atom_Å": 1.62, "structure_Å": "Pt 4.56 2.35 0.71; C 4.23 0.90 2.27; C 3.61 1.42 3.51; C 4.40 1.08 4.57; C 5.54 0.32 4.08; C 5.46 0.22 2.72; Pt 3.97 12.11 1.59; C 4.18 10.78 5.23; C 3.69 11.88 4.60; C 3.00 11.46 3.36; C 3.13 9.99 3.35; C 3.83 9.60 4.46; Pt -0.88 7.55 1.70; C -0.28 8.34 3.76; C -1.62 8.83 3.86; C -2.49 7.72 3.94; C -1.72 6.54 3.85; C -0.34 6.91 3.76; Pt 8.79 2.59 1.81; C 6.92 3.29 3.29; C 7.89 2.90 4.24; C 9.09 3.64 4.02; C 8.88 4.50 2.90; C 7.53 4.27 2.43; Pt 3.88 4.93 1.75; C 2.77 6.45 3.08; C 4.16 6.80 2.94; C 4.93 5.82 3.67; C 4.02 4.88 4.24; C 2.70 5.28 3.89; Pt -5.22 11.67 2.36; C -5.99 8.18 2.74; C -5.90 9.02 3.80; C -4.80 9.96 3.60; C -4.26 9.73 2.28; C -4.98 8.53 1.70; Pt 0.42 2.11 1.04; C -0.11 3.21 3.60; C 0.46 2.57 4.69; C 0.06 1.20 4.67; C -0.75 0.97 3.54; C -0.85 2.25 2.81"}}, {"copies": 8, "per_nm²": 5.1, "mean_of_all_copies_eV": {"rev-vdW-DF2": 5.64, "r²SCAN+rVV10": 6.23, "optB88-vdW": 5.49, "RPBE": 7.07}, "in_rev-vdW-DF2": {"copies_by_their_bonds": {"Pt to 2 Pt and 2 Si": 4, "Pt to 1 Pt and 2 Si": 3, "Pt to 3 Pt and 2 Si": 1}, "bonds_to_the_slab_Å": {"Pt–Pt": "2.74 to 3.06", "Pt–Si": "2.28 to 2.63"}, "to_the_nearest_other_copy_Å": "2.20 to 3.09", "contacts_of_bonding_length_between_copies": {"C–Pt": 3, "Pt–Pt": 2}, "mean_bader_charge_e": -0.67, "work_function_eV": 4.48, "largest_move_of_a_slab_atom_Å": 0.74, "structure_Å": "Pt -0.08 7.17 1.32; C 1.04 6.99 4.39; C 0.81 6.11 3.29; C 1.71 6.47 2.23; C 2.44 7.67 2.69; C 2.05 7.89 4.05; Pt 4.32 10.94 0.71; C 4.41 11.89 2.71; C 4.65 10.90 3.74; C 5.99 10.59 3.77; C 6.70 11.32 2.73; C 5.66 12.12 2.03; Pt 2.14 1.33 1.58; C 2.47 3.35 3.61; C 2.15 3.01 4.91; C 0.81 2.48 4.93; C 0.31 2.48 3.64; C 1.34 3.00 2.74; Pt 6.22 6.67 1.85; C 6.90 7.44 4.51; C 6.81 6.73 5.68; C 5.49 6.15 5.78; C 4.78 6.47 4.65; C 5.61 7.33 3.79; Pt 10.71 4.08 1.81; C 9.37 3.42 3.85; C 9.35 4.77 3.32; C 10.56 5.41 3.79; C 11.24 4.49 4.63; C 10.51 3.28 4.67; Pt 1.51 9.67 1.77; C -0.55 9.62 4.15; C 0.29 10.51 3.34; C 1.21 11.14 4.30; C 0.96 10.63 5.55; C -0.15 9.71 5.46; Pt 4.92 4.12 1.29; C 5.91 1.86 2.70; C 5.49 1.75 4.01; C 5.73 3.00 4.67; C 6.32 3.87 3.78; C 6.43 3.21 2.48; Pt -5.22 10.25 1.38; C -3.14 10.36 2.27; C -3.88 9.54 3.15; C -4.09 10.29 4.37; C -3.56 11.54 4.23; C -2.97 11.68 2.91"}}], "denser_layers": "With 9 copies PET-MAD's relaxations left no such layer: a copy broke up (11 starts); one of the slab's atoms left its site (11 starts); a copy rose out of contact with the slab (7 starts); two copies came within bonding distance (3 starts). DFT didn't try that count. So the last row is where the search ended, and a real layer may saturate before or after it.", "unevenness": "In rev-vdW-DF2 these counts lie above patches of a thinner and a denser layer: 2 (0.32 eV a cell). Either the copies gather into islands, or the denser layer rebuilds the face, or the cell or the search missed a lower arrangement.", "whether_the_methods_agree_on_further_copies": {"margin_eV": 0.05, "on_each_member's_sign": {"agree": 5, "disagree": 0}, "on_each_pair's_order": {"agree": 3, "disagree": 4, "too_close_to_tell": 3}}, "doubts": ["Some of these results are doubtful; see the notes after them."], "notes_on_the_results": {"doubts": ["With 6, 7 in the cell, atoms of the slab move by up to 1.6 Å, which the listed structures don't show. So those energies include a lifting of atoms or a rebuilding of the face, which wasn't searched for itself. They can lie several eV a cell above the lowest, so no further copy's energy is listed between such a row and the next."]}, "run_times": ["a search for a fragment's layers with the learned potential PET-MAD (228 atoms): 7,648 s on 16 vCPUs (AMD EPYC).", "anneals by molecular dynamics, and relaxations with a learned potential, and not DFT, 8 runs (107 to 184 atoms): 87 to 144 s each on one shared H100.", "relaxations with a learned potential, and not DFT, 8 runs (107 to 184 atoms): 2 to 4 s each on one shared H100.", "rev-vdW-DF2 relaxation of a slab in our DFT code, 35 runs (96 to 184 atoms): 43 to 2,094 s each on 16 vCPUs (AMD EPYC, Intel Xeon).", "rev-vdW-DF2 single point on a slab in our DFT code, with a search for lower electronic states, 10 runs (96 to 184 atoms): 36 to 1,003 s each on 16 vCPUs (AMD EPYC, Intel Xeon).", "r²SCAN+rVV10 single point on a slab in our DFT code, with a search for lower electronic states, 9 runs (96 to 184 atoms): 139 to 338 s each on 16 vCPUs (AMD EPYC, Intel Xeon).", "optB88-vdW single point on a slab in our DFT code, with a search for lower electronic states, 9 runs (96 to 184 atoms): 39 to 179 s each on 16 vCPUs (AMD EPYC, Intel Xeon).", "RPBE single point on a slab in our DFT code, with a search for lower electronic states, 9 runs (96 to 184 atoms): 25 to 119 s each on 16 vCPUs (AMD EPYC)."]}